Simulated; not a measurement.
{"formula": "Mo3Te2Se2S2", "space_group": "P3m1", "property": "Seebeck coefficient against doping and temperature", "of": {"carriers": "holes"}, "method": {"name": "Boltzmann equation at a constant relaxation time, on HSE06's bands with spin–orbit coupling, as our own script fitted them to its levels and r²SCAN's", "program": "The DFT code and BoltzTraP2 26.3.1", "known_error": "In our tests on five undoped semimetals at 300 K, it had the wrong sign in two, and missed the measured coefficients by 8 to 79 μV/K, while it gave another, Fe₂VAl, a false gap of about 1 eV. In later tests with the DFT code on ScAs and WSi₂, whose bands overlap by over 1 eV, it had the right signs, and missed their small coefficients by up to 7 μV/K. In our tests on 16 doped crystals with gaps under 1 eV in r²SCAN, it missed 66 measured coefficients by 20 μV/K in the median, and nine in ten by under 70. Our checks add no k-points between the lines that a note describes, so a value can occasionally be off by several times what they show, above all where many bands cross near an edge, as in a supercell."}, "notes": ["Each mass is that of one parabolic band with as many holes and the same conductivity or Seebeck coefficient. Those are of the holes alone, and count the undoped crystal's own among them.", "While one sign of carrier conducts, the coefficient depends on how the relaxation time changes with energy, and not on its length. The second set of values has scattering in proportion to the density of states, which in doped crystals missed measurements by more, nearly always falling short, and sometimes had the wrong sign. Among undoped semimetals it had the measured sign in CoSi, NbP, NbAs, TaAs and ScAs, but on r²SCAN's bands not in Fe₂VAl.", "Doping only moves the Fermi level in the static crystal's bands, which is crude at 10²¹ per cm³. Phonon drag and polarons are left out, and whether the crystal can be so doped or so heated isn't calculated."], "caution": "Some of these results are doubtful; see the notes after them.", "values": {"net_doping_per_cm3": [1e+18, 1e+19, 1e+20, 1e+21], "seebeck_coefficient_microvolt_per_K": {"300 K": [22, 22, 20, 16], "600 K": [15, 16, 19, 24], "900 K": [5, 6, 10, 27]}, "seebeck_coefficient_with_scattering_by_density_of_states_microvolt_per_K": {"300 K": [-42, -40, -28, -10], "600 K": [-69, -69, -68, -36], "900 K": [-71, -72, -74, -63]}, "seebeck_coefficient_by_axis_microvolt_per_K": {"a": {"300 K": [22, 22, 20, 16], "600 K": [15, 16, 19, 24], "900 K": [5, 6, 10, 27]}, "c": {"300 K": [null, null, null, null], "600 K": [null, null, null, null], "900 K": [null, null, null, null]}}, "conductivity_over_relaxation_time_1e18_per_ohm_m_s": {"300 K": [18, 19, 20, 24], "600 K": [19, 19, 19, 24], "900 K": [20, 20, 20, 24]}, "conductivity_over_relaxation_time_by_axis_1e18_per_ohm_m_s": {"a": {"300 K": [28, 28, 29, 37], "600 K": [28, 28, 29, 36], "900 K": [30, 30, 30, 36]}, "c": {"300 K": [null, null, null, null], "600 K": [null, null, null, null], "900 K": [null, null, null, null]}}, "undoped_seebeck_coefficient_microvolt_per_K": {"300 K": 22, "600 K": 15, "900 K": 5}, "undoped_seebeck_coefficient_with_scattering_by_density_of_states_microvolt_per_K": {"300 K": -42, "600 K": -69, "900 K": -71}, "undoped_seebeck_coefficient_by_axis_microvolt_per_K": {"a": {"300 K": 22, "600 K": 15, "900 K": 5}, "c": {"300 K": null, "600 K": null, "900 K": null}}, "undoped_conductivity_over_relaxation_time_1e18_per_ohm_m_s": {"300 K": 18, "600 K": 19, "900 K": 20}, "undoped_conductivity_over_relaxation_time_by_axis_1e18_per_ohm_m_s": {"a": {"300 K": 28, "600 K": 28, "900 K": 30}, "c": {"300 K": null, "600 K": null, "900 K": null}}, "undoped_carriers_of_each_sign_per_cm3": {"300 K": 2.1e+20, "600 K": 2.5e+20, "900 K": 3e+20}, "fermi_level_below_the_valence_band_top_eV": {"300 K": [0.05, 0.05, 0.06, 0.19], "600 K": [0.03, 0.03, 0.05, 0.18], "900 K": [0.01, 0.01, 0.03, 0.16]}, "conductivity_mass_in_electron_masses": {"300 K": [0.76, 0.76, 0.78, 1.2], "600 K": [0.93, 0.93, 0.96, 1.4], "900 K": [1.2, 1.2, 1.2, 1.6]}, "seebeck_mass_in_electron_masses": {"300 K": [1.5, 1.4, 1.3, 0.87], "600 K": [1.2, 1.2, 1.2, 0.92], "900 K": [1.1, 1.1, 1.1, 0.94]}, "highest_power_factor_over_relaxation_time_1e10_W_per_m_K2_s": {"300 K": 0.86, "600 K": 1.4, "900 K": 1.7}, "doping_at_that_power_factor_per_cm3": {"300 K": 1e+19, "600 K": 1e+21, "900 K": 1e+21}, "seebeck_coefficient_at_that_power_factor_microvolt_per_K": {"300 K": 22, "600 K": 24, "900 K": 27}, "overlap_of_these_bands_eV": 0.16}, "structure": {"cell": {"a": 3.329, "c": 20.526}, "sites": [["Mo", "1a", 0, 0, 0], ["Mo", "1a", 0, 0, 0.3675], ["Mo", "1b", "1/3", "2/3", 0.6747], ["Te", "1b", "1/3", "2/3", 0.0916], ["Te", "1b", "1/3", "2/3", 0.9083], ["Se", "1b", "1/3", "2/3", 0.2872], ["Se", "1b", "1/3", "2/3", 0.4479], ["S", "1a", 0, 0, 0.6012], ["S", "1a", 0, 0, 0.7482]], "relaxed_in": "r²SCAN+rVV10", "starting_structure": "a calculated one from the Alexandria database"}, "ground_state": {"method": "r²SCAN+rVV10", "program": "dft", "energy_above_hull_meV_per_atom": 67, "magnetic_order": "none"}, "notes_on_the_results": {"notes": ["The bands are r²SCAN's, corrected by a fit to HSE06's own levels at 47 k-points. Near the edges the fit misses a point that is left out of it by about 10 meV, on average.", "The bands have an overlap of 0.16 eV, against an overlap of 0.05 eV in r²SCAN with spin–orbit coupling. A narrow gap or an overlap can change much with the method, and these results with it. HSE06 was made self-consistent on a thin k-mesh, which can widen a narrow gap by about 0.05 eV.", "The sums count the calculated bands' states within 1.2 eV of the band edges, with BoltzTraP2's limit on the Fermi function's argument (fd._FD_XMAX) set to 60. For the second set, our script finds the mean squared velocity at each energy in bins of 0.005 meV, on up to eight randomly shifted k-meshes.", "BoltzTraP2 interpolated the bands from 547 k-points that symmetry leaves distinct, and misses further points near the edges by about 4 meV. The crystal's lattice planes lie up to 20.5 Å apart, so each k-point near a band edge was put on a line of 16 across the zone, at right angles to those planes. As a check, the sums were repeated with lines of half as many, and with a Fourier series that is smoother from one line to the next, and on a coarser mesh of the interpolated bands, each time with other random shifts. That changes the given tables of Seebeck coefficients and conductivities by 3% or less, with a coefficient's size taken as at least 86 μV/K and at most 500. Any that it changes by over 5%, or doesn't give, is null, as is an axis's coefficient wherever its conductivity is. So is any mass or power factor that rests on one, or itself changes by over 10%, or whose best doping isn't settled. The values along an axis are null wherever it conducts under 2% as well as the best, since the fit's errors of a few meV can exceed the bands' own dispersion along it.", "If the real crystal has a gap, even HSE06 may leave it too narrow or closed, since the structure was relaxed without one, which can move the bonds that set it.", "The undoped crystal's own electrons and holes change the coefficient by 10 μV/K or more up to 10²¹ per cm³ at 300 K, up to 10²¹ at 600 K and up to 10²¹ at 900 K, and the second set's often at heavier doping and lower temperature too. Those values hang on the overlap, and on giving electrons and holes the same relaxation time.", "The undoped values hang on the overlap, and the coefficient above all on the assumption that electrons and holes have the same relaxation time. At 300, 600 and 900 K the two sets disagree even in its sign, so the bands alone don't settle it.", "The values without an axis are for grains of all orientations side by side. It can conduct under 5% as well along c as it does at best, so the coefficient there is of little use, and a few carriers of the other sign can set it.", "The highest power factor is sought among the dopings of 10¹⁷ to 10²¹ per cm³ that give the coefficient the carriers' own sign, and leave the Fermi level within 0.5 eV of the overlap. At 600 and 900 K it is still rising at one of those limits. At 300, 600 and 900 K its coefficient is under 100 μV/K in size, so the carriers' own conduction of heat would leave a poor thermoelectric.", "The remaining notes are on the crystal's structure and ground state.", "The ground state's bands, in r²SCAN+rVV10, touch or overlap only slightly, and that functional can close a real gap."]}, "run_times": {"this_property": ["r²SCAN single point, 3 runs (9 atoms): from 12 s (98 k-points) to 31 s (450 k-points) on 4 vCPUs (Intel Xeon), summing to 65 s.", "r²SCAN single point with band energies, 2 runs (9 atoms, 288 k-points): 17 s (bands at 172 k-points) and 60 s (bands at 481 k-points) on 16 vCPUs (Intel Xeon).", "r²SCAN single point with band energies, 2 runs (9 atoms, 288 k-points): 22 s (bands at 11 k-points) and 31 s (bands at 54 k-points) on 4 vCPUs (Intel Xeon).", "r²SCAN+SOC single point with band energies, 5 runs (9 atoms, 294 k-points): from 24 s (bands at 5 k-points) to 69 s (bands at 97 k-points) on 16 vCPUs (Intel Xeon), summing to 4.1 min.", "Gaussian-process model of a hybrid's correction to the bands, 4 runs: 1 to 2 s each on 4 vCPUs (AMD EPYC), summing to 7 s.", "HSE06+SOC single point with band energies, 3 runs (9 atoms, 25 k-points, light settings): from 3.2 min to 7.2 min (both of those: bands at 12 k-points) on 16 vCPUs (Intel Xeon), summing to 17 min.", "r²SCAN+SOC single point with band energies, 3 runs (9 atoms, 294 k-points, bands at 121 k-points): 69 to 77 s each on 16 vCPUs (Intel Xeon), summing to 3.7 min.", "BoltzTraP2, band interpolation and Boltzmann transport, 4 runs (9 atoms, 14 bands): from 15 s (279 irreducible k-points) to 63 s (547 irreducible k-points) on 4 vCPUs (AMD EPYC), summing to 2.8 min.", "Together these used 7.3 vCPU-hours."]}}